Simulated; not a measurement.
{"formula": "Sn0.857Nb0.143Se2", "space_group": "P-3m1", "property": "random alloy", "of": {"alloy": "Sn1-xNbxSe2", "x": 0.143}, "method": {"name": "r²SCAN+rVV10 on a special quasirandom cell of 63 atoms, at 0 K and without the entropy of mixing; the gap is HSE06's without spin–orbit coupling, from that cell's highest filled level to its lowest empty one", "program": "The DFT code, and icet 4.0 for the arrangement", "known_error": "We have no test on such magnets, and in our tests on 44 magnetic insulators of 3d metals HSE06 missed the measured gap by 0.7 eV on average."}, "notes": ["The gap is that of one small arrangement, whose outermost levels may lie on a few atoms, so it can differ in a larger cell.", "In our tests two codes' mixing energies differed by up to 1.3 meV per atom, which here would be 0.03 eV in the interaction parameter.", "Without a U, r²SCAN's gap in a compound with moments on an open d shell can be several times too narrow, or missing.", "HSE06 can hold up the moments of an open d shell, and open a false gap in a compound that is really a metal, or make a real gap far too wide.", "The cell holds only 3 Nb atoms, so it is a rough stand-in for a random alloy.", "The distances are means over each shared site's 6 nearest atoms.", "The formation energy is relative to bcc Nb, grey Sn and trigonal Se."], "caution": "Some of these results are doubtful; see the notes after them.", "values": {"band_gap_eV": 0.53, "mixing_energy_meV_per_atom": 20.1, "interaction_parameter_eV_per_shared_site": 0.491, "formation_energy_eV_per_atom": -0.498, "net_spin_moment_μB_per_atom": 0.02, "mean_sizes_of_spin_moments_in_atomic_spheres_μB": {"Nb": 0.23}, "density_g_per_cm3": 5.78, "volume_Å3_per_atom": 26.14, "volume_above_vegards_law_percent": 1.7, "mean_nearest_neighbour_distances_Å": {"Sn–Se": 2.72, "Nb–Se": 2.63}}, "structure": {"cell": {"a": 3.818, "c": 6.213}, "sites": [[{"Sn": 0.857, "Nb": 0.143}, "1a", 0, 0, 0], ["Se", "2d", "1/3", "2/3", 0.2517]], "relaxed_in": "r²SCAN+rVV10", "starting_structure": "one between the relaxed SnSe2 and NbSe2, both begun in the structure of SnSe2, which is a measured one from the Crystallography Open Database"}, "ground_state": {"method": "r²SCAN+rVV10", "program": "dft", "energy_above_hull_meV_per_atom": 26}, "notes_on_the_results": {"notes": ["Among measured and predicted phases the hull is of SnSe2 (P-3m1) and NbSe2 (P6_3/mmc), and lies 6 meV per atom below the end members in this structure, from which the mixing energy is taken.", "Neither end member was found to have moments, and the cell was started with parallel spins on Nb. Another cell, which was started without spin, gave a mixing energy of 22.0 meV per atom, at x = 0.143. No other start was tried, so a lower state may exist.", "The structure is the supercell's average, in SnSe2's symmetry, and the atoms lie up to 0.44 Å from its sites. A learned potential took the relaxation's first steps, and DFT finished it."]}, "run_times": {"this_property": ["r²SCAN+rVV10 single point, 2 runs (3 atoms): 3 s (196 k-points) and 4 s (144 k-points, spin-polarised) on 4 vCPUs.", "r²SCAN+rVV10 relaxation, 2 runs (3 atoms): 6 s (144 k-points, 6 steps) and 9 s (576 k-points, 4 steps) on 4 vCPUs.", "r²SCAN+rVV10 single point with band energies, 3 runs (3 atoms, 320 k-points): from 4 s (bands at 36 k-points) to 5 s (bands at 62 k-points) on 4 vCPUs, summing to 14 s.", "r²SCAN+rVV10+SOC single point with band energies (3 atoms, 196 k-points, bands at 13 k-points): 6 s on 4 vCPUs (Intel Xeon 6975P-C).", "The learned potential PET-MAD, first guess at the structure, which DFT may not use (3 atoms): 12 s on 4 vCPUs (AMD EPYC).", "r²SCAN+rVV10 single point, 9 runs: from 5 s (3 atoms, 196 k-points, spin-polarised) to 39 s (3 atoms, 1,575 k-points) on 4 vCPUs (Intel Xeon), summing to 2.0 min.", "r²SCAN+rVV10 single point, 4 runs: from 8 s (6 atoms, 288 k-points, spin-polarised, light settings) to 11 min (63 atoms, 75 k-points, spin-polarised) on 16 vCPUs (Intel Xeon), summing to 18 min.", "r²SCAN+rVV10 relaxation, 7 runs: from 12 s (3 atoms, 648 k-points, spin-polarised, 7 steps) to 19 min (63 atoms, 36 k-points, spin-polarised, 7 steps) on 16 vCPUs (Intel Xeon), summing to 28 min.", "r²SCAN+rVV10 relaxation, 4 runs (3 atoms, spin-polarised): from 12 s (243 k-points, 4 steps) to 18 s (196 k-points, 8 steps) on 4 vCPUs (Intel Xeon), summing to 58 s.", "r²SCAN+rVV10 single point with band energies (3 atoms, 847 k-points, bands at 348 k-points): 12 s on 4 vCPUs (Intel Xeon).", "r²SCAN+rVV10 single point with band energies, 3 runs (63 atoms, 75 k-points, spin-polarised): from 16 min (bands at 30 k-points) to 36 min (bands at 71 k-points) on 16 vCPUs (Intel Xeon), summing to 71 min.", "The learned potential PET-OMat, relaxations of the shaken end members, with the choice of their supercell (63 atoms): 43 s on 4 vCPUs (AMD EPYC).", "icet and the learned potential PET-OMat, search for a special quasirandom structure, and its relaxation to start DFT from (63 atoms): 31 s on 4 vCPUs (AMD EPYC).", "HSE06 single point with band energies, 2 runs (63 atoms, 4 k-points, bands at 3 k-points, spin-polarised): 6.3 to 9.1 min each on 32 vCPUs (Intel Xeon).", "PBEsol+U single point, 2 runs (63 atoms, 4 k-points, spin-polarised): 30 to 57 s each on 16 vCPUs (Intel Xeon).", "PBEsol+U search for the lowest filling of the orbitals (63 atoms, 4 k-points, spin-polarised, light settings): 6.4 min on 32 vCPUs (Intel Xeon).", "Together these used 43 vCPU-hours.", "Of these, the runs added for a random alloy's supercell (methods run: r²SCAN+rVV10, a learned potential, HSE06, PBEsol+U) used 43 vCPU-hours.", "A calculation may also rest on runs that weren't added for it.", "Its runs, timed or not, include those on its pure end members."]}}